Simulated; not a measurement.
{"series": "Core levels of the products of the adsorption of aldehydes and ketones on Si₀.₅Ge₀.₅(100)-(2×1), with one H on each dimer atom", "what_changes": "the groups on the carbonyl", "about": "These values are gathered from the members' own records, and the series may have further members that aren't given here. A pair of members is compared in the methods that have both. The methods disagree on it if two put it in opposite orders, each by more than any stated margin, and it's otherwise too close to tell if one is within that margin. Signs are counted likewise. A percentage is null where the mean size is within the margin. Agreement between methods doesn't show that they're right.", "quantities": [{"quantity": "O 1s binding energy from the clean face's vacuum level, in eV", "methods_and_checks": ["Plane-wave PAW DFT in VASP 6.6.1, as the difference of total energies with and without a core hole, corrected on a surface for the hole's periodic images. Each functional takes the same structure, which r²SCAN+rVV10 in our DFT code relaxed, mostly from a learned potential's proposal. Each element's binding energies are tied to one measured line, so the functionals' agreement on their size shows little, and it's their changes between members that test them. The runs have a frozen core, and on our test molecules r²SCAN's 2p shifts of Al, Si, P and S were on average 6 to 7% larger than all-electron PySCF's, by up to 0.6 eV, and some metals' were off by as large a share or more. A small shift whose initial- and final-state parts nearly cancel can be off by a larger one. A member with unlike atoms of an element gives the sort that its note names. Unless the quantity names an element, that atom can be of another element from one member to the next, as the one that binds comes first. Outside metals each face has its own zero, its vacuum level, so a change of binding energy between faces includes that of their potentials, and spectra wouldn't show it as it stands. Members can differ in their site and coverage, and their own records have the known errors."], "members": [{"member": "HCHO", "note": "1s of O in CH3O, bonded to C, and to Si of the surface", "r²SCAN": 536.42, "HSE06": 536.34, "PBEsol": 536.47}, {"member": "MeCHO", "note": "1s of O in C2H5O, bonded to C, and to Si of the surface", "r²SCAN": 536.22, "HSE06": 536.15, "PBEsol": 536.28}, {"member": "acetone", "note": "1s of O in C3H7O, bonded to C, and to Si of the surface", "r²SCAN": 536.1, "HSE06": 536.03, "PBEsol": 536.17}, {"member": "butanal", "note": "1s of O in C4H9O, bonded to C, and to Si of the surface", "r²SCAN": 536.21, "HSE06": 536.13, "PBEsol": 536.27}, {"member": "benzaldehyde", "note": "1s of O in C7H7O, bonded to C, and to Si of the surface; its sort is unchecked against measurements", "r²SCAN": 536.41, "HSE06": 536.35, "PBEsol": 536.48}], "agreement": {"margin": 0.1, "all methods": {"on_each_member's_sign": {"agree": 5, "disagree": 0}, "on_each_pair's_order": {"agree": 7, "disagree": 0, "too_close_to_tell": 3}}, "HSE06 against r²SCAN": {"on_each_member's_sign": {"agree": 5, "disagree": 0}, "on_each_pair's_order": {"agree": 7, "disagree": 0, "too_close_to_tell": 3}, "mean_difference": -0.072, "mean_absolute_difference_as_percent_of_the_mean_size": 0.0, "mean_absolute_difference_in_changes_between_members_as_percent_of_their_mean_size": 6.0}, "PBEsol against r²SCAN": {"on_each_member's_sign": {"agree": 5, "disagree": 0}, "on_each_pair's_order": {"agree": 7, "disagree": 0, "too_close_to_tell": 3}, "mean_difference": 0.062, "mean_absolute_difference_as_percent_of_the_mean_size": 0.0, "mean_absolute_difference_in_changes_between_members_as_percent_of_their_mean_size": 6.0}}}, {"quantity": "shift of the named atom's line from the free molecule's, in eV", "methods_and_checks": ["Plane-wave PAW DFT in VASP 6.6.1, as the difference of total energies with and without a core hole, corrected on a surface for the hole's periodic images. Each functional takes the same structure, which r²SCAN+rVV10 in our DFT code relaxed, mostly from a learned potential's proposal. Each element's binding energies are tied to one measured line, so the functionals' agreement on their size shows little, and it's their changes between members that test them. The runs have a frozen core, and on our test molecules r²SCAN's 2p shifts of Al, Si, P and S were on average 6 to 7% larger than all-electron PySCF's, by up to 0.6 eV, and some metals' were off by as large a share or more. A small shift whose initial- and final-state parts nearly cancel can be off by a larger one. A member with unlike atoms of an element gives the sort that its note names. Unless the quantity names an element, that atom can be of another element from one member to the next, as the one that binds comes first. Outside metals each face has its own zero, its vacuum level, so a change of binding energy between faces includes that of their potentials, and spectra wouldn't show it as it stands. Members can differ in their site and coverage, and their own records have the known errors."], "members": [{"member": "HCHO", "note": "1s of O in CH3O, bonded to C, and to Si of the surface; counted from free HCHO's O bonded to C", "r²SCAN": -3.03, "HSE06": -3.09, "PBEsol": -3.14}, {"member": "MeCHO", "note": "1s of O in C2H5O, bonded to C, and to Si of the surface; counted from free MeCHO's O bonded to C", "r²SCAN": -2.23, "HSE06": -2.31, "PBEsol": -2.28}, {"member": "acetone", "note": "1s of O in C3H7O, bonded to C, and to Si of the surface; counted from free acetone's O bonded to C", "r²SCAN": -1.68, "HSE06": -1.77, "PBEsol": -1.72}, {"member": "butanal", "note": "1s of O in C4H9O, bonded to C, and to Si of the surface; counted from free butanal's O bonded to C", "r²SCAN": -1.99, "HSE06": -2.07, "PBEsol": -2.02}, {"member": "benzaldehyde", "note": "1s of O in C7H7O, bonded to C, and to Si of the surface; counted from free benzaldehyde's O bonded to C; its sort is unchecked against measurements", "r²SCAN": -0.99, "HSE06": -1.05, "PBEsol": -1.02}], "agreement": {"margin": 0.1, "all methods": {"on_each_member's_sign": {"agree": 5, "disagree": 0}, "on_each_pair's_order": {"agree": 10, "disagree": 0}}, "HSE06 against r²SCAN": {"on_each_member's_sign": {"agree": 5, "disagree": 0}, "on_each_pair's_order": {"agree": 10, "disagree": 0}, "mean_difference": -0.074, "mean_absolute_difference_as_percent_of_the_mean_size": 3.7, "mean_absolute_difference_in_changes_between_members_as_percent_of_their_mean_size": 1.7}, "PBEsol against r²SCAN": {"on_each_member's_sign": {"agree": 5, "disagree": 0}, "on_each_pair's_order": {"agree": 10, "disagree": 0}, "mean_difference": -0.052, "mean_absolute_difference_as_percent_of_the_mean_size": 2.6, "mean_absolute_difference_in_changes_between_members_as_percent_of_their_mean_size": 3.9}}}, {"quantity": "C 1s binding energy from the clean face's vacuum level, in eV", "methods_and_checks": ["Plane-wave PAW DFT in VASP 6.6.1, as the difference of total energies with and without a core hole, corrected on a surface for the hole's periodic images. Each functional takes the same structure, which r²SCAN+rVV10 in our DFT code relaxed, mostly from a learned potential's proposal. Each element's binding energies are tied to one measured line, so the functionals' agreement on their size shows little, and it's their changes between members that test them. The runs have a frozen core, and on our test molecules r²SCAN's 2p shifts of Al, Si, P and S were on average 6 to 7% larger than all-electron PySCF's, by up to 0.6 eV, and some metals' were off by as large a share or more. A small shift whose initial- and final-state parts nearly cancel can be off by a larger one. A member with unlike atoms of an element gives the sort that its note names. Unless the quantity names an element, that atom can be of another element from one member to the next, as the one that binds comes first. Outside metals each face has its own zero, its vacuum level, so a change of binding energy between faces includes that of their potentials, and spectra wouldn't show it as it stands. Members can differ in their site and coverage, and their own records have the known errors."], "members": [{"member": "HCHO", "note": "1s of C in CH3O, bonded to 3 H and O", "r²SCAN": 290.89, "HSE06": 290.89, "PBEsol": 290.78}, {"member": "MeCHO", "note": "1s of C in C2H5O, bonded to 2 H, O and C", "r²SCAN": 290.87, "HSE06": 290.88, "PBEsol": 290.8}, {"member": "acetone", "note": "1s of C in C3H7O, bonded to H, O and 2 C", "r²SCAN": 290.92, "HSE06": 290.96, "PBEsol": 290.91}, {"member": "butanal", "note": "1s of C in C4H9O, bonded to 2 H, O and C", "r²SCAN": 290.74, "HSE06": 290.76, "PBEsol": 290.68}, {"member": "benzaldehyde", "note": "1s of C in C7H7O, bonded to 2 H, O and C; its sort is unchecked against measurements", "r²SCAN": 291.12, "HSE06": 291.15, "PBEsol": 291.06}], "agreement": {"margin": 0.1, "all methods": {"on_each_member's_sign": {"agree": 5, "disagree": 0}, "on_each_pair's_order": {"agree": 6, "disagree": 0, "too_close_to_tell": 4}}, "HSE06 against r²SCAN": {"on_each_member's_sign": {"agree": 5, "disagree": 0}, "on_each_pair's_order": {"agree": 7, "disagree": 0, "too_close_to_tell": 3}, "mean_difference": 0.02, "mean_absolute_difference_as_percent_of_the_mean_size": 0.0, "mean_absolute_difference_in_changes_between_members_as_percent_of_their_mean_size": 12.3}, "PBEsol against r²SCAN": {"on_each_member's_sign": {"agree": 5, "disagree": 0}, "on_each_pair's_order": {"agree": 6, "disagree": 0, "too_close_to_tell": 4}, "mean_difference": -0.062, "mean_absolute_difference_as_percent_of_the_mean_size": 0.0, "mean_absolute_difference_in_changes_between_members_as_percent_of_their_mean_size": 25.9}}}, {"quantity": "shift from the substrate's own line, of a surface atom that the species has changed, in eV", "methods_and_checks": ["Plane-wave PAW DFT in VASP 6.6.1, as the difference of total energies with and without a core hole, corrected on a surface for the hole's periodic images. Each functional takes the same structure, which r²SCAN+rVV10 in our DFT code relaxed, mostly from a learned potential's proposal. Each element's binding energies are tied to one measured line, so the functionals' agreement on their size shows little, and it's their changes between members that test them. The runs have a frozen core, and on our test molecules r²SCAN's 2p shifts of Al, Si, P and S were on average 6 to 7% larger than all-electron PySCF's, by up to 0.6 eV, and some metals' were off by as large a share or more. A small shift whose initial- and final-state parts nearly cancel can be off by a larger one. A member with unlike atoms of an element gives the sort that its note names. Unless the quantity names an element, that atom can be of another element from one member to the next, as the one that binds comes first. Outside metals each face has its own zero, its vacuum level, so a change of binding energy between faces includes that of their potentials, and spectra wouldn't show it as it stands. Members can differ in their site and coverage, and their own records have the known errors."], "members": [{"member": "HCHO", "note": "2p3/2 of surface Si bonded to Si and 2 Ge, and to O of the species", "r²SCAN": 0.78, "HSE06": 0.78, "PBEsol": 0.69}, {"member": "MeCHO", "note": "2p3/2 of surface Si bonded to Si and 2 Ge, and to O of the species", "r²SCAN": 0.75, "HSE06": 0.76, "PBEsol": 0.67}, {"member": "acetone", "note": "2p3/2 of surface Si bonded to 3 Ge, and to O of the species", "r²SCAN": 0.78, "HSE06": 0.78, "PBEsol": 0.69}, {"member": "butanal", "note": "2p3/2 of surface Si bonded to 3 Ge, and to O of the species", "r²SCAN": 0.79, "HSE06": 0.79, "PBEsol": 0.71}, {"member": "benzaldehyde", "note": "2p3/2 of surface Si bonded to Si and 2 Ge, and to O of the species; its sort is unchecked against measurements", "r²SCAN": 0.84, "HSE06": 0.85, "PBEsol": 0.75}], "agreement": {"margin": 0.1, "all methods": {"on_each_member's_sign": {"agree": 5, "disagree": 0}, "on_each_pair's_order": {"agree": 0, "disagree": 0, "too_close_to_tell": 10}}, "HSE06 against r²SCAN": {"on_each_member's_sign": {"agree": 5, "disagree": 0}, "on_each_pair's_order": {"agree": 0, "disagree": 0, "too_close_to_tell": 10}, "mean_difference": 0.004, "mean_absolute_difference_as_percent_of_the_mean_size": 0.5, "mean_absolute_difference_in_changes_between_members_as_percent_of_their_mean_size": null}, "PBEsol against r²SCAN": {"on_each_member's_sign": {"agree": 5, "disagree": 0}, "on_each_pair's_order": {"agree": 0, "disagree": 0, "too_close_to_tell": 10}, "mean_difference": -0.086, "mean_absolute_difference_as_percent_of_the_mean_size": 10.9, "mean_absolute_difference_in_changes_between_members_as_percent_of_their_mean_size": null}}}]}